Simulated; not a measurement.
{"formula": "Ba4BiSbN", "space_group": "I4mm", "property": "Bader charges", "method": {"name": "r²SCAN+rVV10, with Bader's analysis of the density", "program": "our DFT code", "known_error": "In our tests on over 100 crystals, our DFT code's and VASP's mean charges of an element differed by 0.01 e in the median, and by about 0.3 e at most, in perchlorates, where our DFT code's match a calculation with all the electrons."}, "notes": ["Sites are numbered by element in the order of the structure's list, and are given only where an element's atoms differ by 0.05 e or more.", "A Bader charge is not an oxidation state: in a salt it's usually smaller, and in an alloy it also counts how the atoms share the space.", "Our own script averages the atoms' charges, and gives any maximum of the density on a bond between two like atoms of a non-metal or metalloid to those atoms.", "Electrons between the atoms, as in an electride, count as an atom's unless the density has a maximum there.", "The values leave out spin–orbit coupling.", "The remaining notes are on the crystal's structure and ground state.", "r²SCAN+rVV10 can give a metal moments that are too large, or that the real one lacks, and can choose the wrong order."], "caution": "The crystal's structure or ground state is in some doubt; see the notes after the results.", "values": {"mean_charges_e": {"Ba": 1.28, "Bi": -1.76, "Sb": -1.84, "N": -1.54}, "charges_of_unlike_sites_e": {"Ba1": 1.34, "Ba2": 1.32, "Ba3": 1.24}, "mean_basin_volumes_Å3": {"Ba": 29.6, "Bi": 60.9, "Sb": 59.3, "N": 19.0}}, "structure": {"cell": {"a": 5.286, "c": 18.444}, "sites": [["Ba", "2a", 0, 0, 0], ["Ba", "2a", 0, 0, 0.3375], ["Ba", "4b", 0, 0.5, 0.1659], ["Bi", "2a", 0, 0, 0.8063], ["Sb", "2a", 0, 0, 0.5296], ["N", "2a", 0, 0, 0.165]], "relaxed_in": "r²SCAN+rVV10", "starting_structure": "a calculated one from the Open Quantum Materials Database"}, "ground_state": {"method": "r²SCAN+rVV10", "program": "our DFT code", "energy_above_hull_meV_per_atom": 89, "magnetic_order": "ferromagnetic", "kind_of_order_is_decided_in_this_method": false}, "notes_on_the_results": {"notes": ["The remaining notes are on the crystal's structure and ground state.", "The magnetic order is undecided, since the lowest states are too close to rank with confidence."]}, "run_times": {"this_property": ["Our DFT code, r²SCAN+rVV10 single point with Bader charges (7 atoms, 392 k-points, spin-polarised): 59 s on 16 vCPUs (Intel Xeon)."]}}